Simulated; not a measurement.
{"formula": "NbRh2Pt6", "space_group": "C2/m", "property": "magnetic ground state among collinear orders", "method": {"name": "r²SCAN", "program": "dft", "known_error": "On metals with no moment on V to Ni or in an f shell in our tests, it told rightly whether a magnet has a net moment or is an antiferromagnet in 4 of 7, gave moments to 7 of 18 that have no magnetic order, and made weak magnets' moments several times too large. Its competing phases and elements may have used any of our builds. Put on one zero, their energies agreed within 0.13 meV per atom in nine of ten, but about one magnetic run in fifty ended in another state."}, "notes": ["The moments are spins alone, and a site's is that within a sphere whose radius is about 0.4 of its atom's shortest bond.", "A label such as Pt1 counts that element's sites, in the structure's order.", "The values with spin–orbit coupling rest on a further run, with no atom moved and the spins started along c. All the others leave it out."], "caution": "Some of these results are doubtful; see the notes after them.", "values": {"magnetic_order": "ferromagnetic", "kind_of_order_is_decided_in_this_method": false, "net_moment_μB_per_formula_unit": 1.02, "magnetisation_T": 0.088, "site_moments_μB": {"Nb": -0.05, "Rh": 0.28, "Pt1": 0.12, "Pt2": 0.1, "Pt3": 0.06}, "spin_polarisation_at_fermi_level_percent": -2, "with_spin_orbit": {"sizes_of_spin_moments_μB": {"Rh": 0.0}, "net_spin_moment_μB_per_formula_unit": 0.0}, "without_it_on_the_same_k_points": {"sizes_of_spin_moments_μB": {"Rh": 0.32}, "net_spin_moment_μB_per_formula_unit": 1.17}, "list_of_orders": [{"order": "parallel spins", "energy_meV_per_magnetic_atom": 0}, {"order": "no moments", "energy_meV_per_magnetic_atom": 2.8}]}, "structure": {"cell": {"a": 8.842, "b": 3.895, "c": 8.337, "beta": 108.64}, "sites": [["Nb", "2a", 0, 0, 0], ["Rh", "4i", 0.3413, 0, 0.7829], ["Pt", "4i", 0.004, 0, 0.6745], ["Pt", "4i", 0.3321, 0, 0.1097], ["Pt", "4i", 0.3349, 0, 0.4496]], "relaxed_in": "r²SCAN", "starting_structure": "a calculated one from the Alexandria database"}, "ground_state": {"method": "r²SCAN", "program": "dft", "energy_above_hull_meV_per_atom": 62}, "notes_on_the_results": {"notes": ["By their coarse meshes of k-points, the list's energies can be several meV off.", "The polarisation is averaged over about 0.1 eV, and is negative since it favours the minority spin.", "The crystal lies 62 meV per atom above another structure of this formula, one from Alexandria in space group P4_2/mnm.", "The magnetic order is undecided, since the lowest states are too close to rank with confidence. One of them has no moments, and the values are for another. DFT often gives a metal weak moments that the real one lacks, so this one's may not be real.", "This is the lowest state found from 13 collinear starts. The list's distances and energies, per Rh, are from rougher runs with fewer k-points, on the structure relaxed from parallel spins. With the full k-points, and relaxed only where that promised a gain, the best other state lies 1.9 meV per Rh higher.", "Its states at the Fermi level have no value with spin–orbit coupling, since the ground state and the further runs with it and without it don't all have the same net moment, which may or may not be the coupling's doing.", "The moments vanish in a run with spin–orbit coupling, so the magnetic order that is given may exist only without it."]}}